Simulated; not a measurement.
{"formula": "Ta4InGeC2", "space_group": "P-6m2", "property": "electric field gradients and quadrupole couplings", "method": {"name": "r²SCAN", "program": "dft", "known_error": "In our tests on 74 crystals, 83 quadrupole couplings of various elements lay typically 10% from the measured ones, and within 25% four times in five, though small ones can be far off."}, "notes": ["The gradients are for atoms at rest. Vzz is the tensor's principal value of largest size. A coupling is the size of eQVzz/h, for the isotope's tabulated quadrupole moment Q (Stone, IAEA, INDC(NDS)-0833, 2021). A site's number counts its element's sites in the structure's order.", "Spin–orbit coupling is left out, which can move the gradients at and beside Ta and In. In our tests it moved some heavy elements' by next to nothing, and Bi's in Bi₂Se₃ by over half."], "caution": "Some of these results are doubtful; see the notes after them.", "structure": {"cell": {"a": 3.202, "c": 13.373}, "sites": [["Ta", "2g", 0, 0, 0.3539], ["Ta", "2h", "1/3", "2/3", 0.1779], ["In", "1a", 0, 0, 0], ["Ge", "1d", "1/3", "2/3", 0.5], ["C", "2i", "2/3", "1/3", 0.2649]], "relaxed_in": "r²SCAN", "starting_structure": "a calculated one from the Open Quantum Materials Database"}, "values": {"sites": {"Ta1": {"Vzz_1e21_V_per_m2": 1.18, "asymmetry": 0.0, "isotope": "181Ta", "quadrupole_coupling_size_MHz": 90.2, "highest_NQR_line_MHz": 19.3}, "Ta2": {"Vzz_1e21_V_per_m2": 8.86, "asymmetry": 0.0, "isotope": "181Ta", "quadrupole_coupling_size_MHz": 679, "highest_NQR_line_MHz": 146}, "In": {"Vzz_1e21_V_per_m2": -19.8, "asymmetry": 0.0, "Vzz_axis": "along c", "isotope": "115In", "quadrupole_coupling_size_MHz": 369, "highest_NQR_line_MHz": 61.5}, "Ge": {"Vzz_1e21_V_per_m2": -11.3, "asymmetry": 0.0, "isotope": "73Ge", "quadrupole_coupling_size_MHz": 53.3, "highest_NQR_line_MHz": 8.89}, "C": {"Vzz_1e21_V_per_m2": 0.02}}}, "ground_state": {"method": "r²SCAN", "program": "dft", "energy_above_hull_meV_per_atom": 46, "magnetic_order": "none"}, "notes_on_the_results": {"notes": ["By Löwdin's projections, In's p orbital along the axis of Vzz holds 1.01 electrons, and the two across it 0.66 each on average. These counts move charge from anions to cations, so they compare only between sites with like neighbours, and to about 0.03 electron. In our tests such counts followed large changes of a gradient, but not always those of about 10%.", "At Ta1, Ta2, Ge and C, a coarser mesh of k-points may change the gradient by up to a quarter, or by 0.04 × 10²¹ V/m² where it is small.", "At C the asymmetry comes out as 0.00. Only Vzz is given as a value, and it shows only that the gradient is near zero, since in a metal so small a one may be mostly the k-mesh's noise."]}, "run_times": {"this_property": ["r²SCAN single point with electric field gradients (8 atoms, 3,750 k-points): 16 s on 16 vCPUs (AMD EPYC).", "r²SCAN single point with electric field gradients (8 atoms, 2,000 k-points): 33 s on 4 vCPUs (AMD EPYC).", "r²SCAN single point (8 atoms, 900 k-points): 26 s on 4 vCPUs (AMD EPYC).", "Together these used 8.2 vCPU-minutes."]}}